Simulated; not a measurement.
{"formula": "Ni6IrZn2", "space_group": "C2/m", "property": "magnetic ground state among collinear orders", "method": {"name": "r²SCAN", "program": "dft", "known_error": "On metals of V to Ni other than oxides and halides in our tests, it told rightly whether a magnet has a net moment or is an antiferromagnet in 82 of 96, made strong magnets' net moments 14% too large on average, and gave moments to 13 of 22 that have no magnetic order. Its competing phases and elements may have used any of our builds. Put on one zero, their energies agreed within 0.13 meV per atom in nine of ten, but about one magnetic run in fifty ended in another state."}, "notes": ["The moments are spins alone, and a site's is that within a sphere whose radius is about 0.4 of its atom's shortest bond.", "A label such as Ni1 counts that element's sites, in the structure's order.", "The values with spin–orbit coupling rest on a further run, with no atom moved and the spins started along c. All the others leave it out.", "Plain r²SCAN's moments in the antiferromagnetic metals that we tested were about right where the measured ones are large, but 1 to 2 μB too high where those are about 2 μB or less. Plain r²SCAN also gives moments, small or large, to many metals that have no magnetic order."], "caution": "Some of these results are doubtful; see the notes after them.", "structure": {"cell": {"a": 8.283, "b": 2.551, "c": 9.967, "beta": 95.12}, "sites": [["Ni", "4i", 0.1393, 0, 0.4309], ["Ni", "4i", 0.2852, 0, 0.1101], ["Ni", "4i", 0.4314, 0, 0.782], ["Ir", "2a", 0, 0, 0], ["Zn", "4i", 0.1451, 0, 0.6741]], "relaxed_in": "r²SCAN", "starting_structure": "a calculated one from the Alexandria database"}, "values": {"magnetic_order": "antiferromagnetic", "kind_of_order_is_decided_in_this_method": false, "net_moment_μB_per_formula_unit": 0.0, "site_moments_μB": {"Ni1": [0.09, -0.09], "Ni2": [0.34, -0.34], "Ni3": [0.31, -0.31]}, "with_spin_orbit": {"sizes_of_spin_moments_μB": {"Ni": {"from": 0.09, "to": 0.31}}}, "without_it_on_the_same_k_points": {"sizes_of_spin_moments_μB": {"Ni": {"from": 0.09, "to": 0.34}}}, "list_of_orders": [{"order": "spins opposed in half of the Ni1–Ni3 pairs at 2.50 Å, half of the Ni2–Ni2 pairs at 2.55 Å, none of the Ni1–Ni1 pairs at 2.80 Å, half of the Ni1–Ni2 pairs at 3.52 Å and half at 5.62 Å", "energy_meV_per_magnetic_atom": -0.6}, {"order": "parallel spins", "energy_meV_per_magnetic_atom": 0}, {"order": "the ground state's order (spins opposed in half of the Ni2–Ni2 pairs at 2.55 Å)", "energy_meV_per_magnetic_atom": 0.0}]}, "ground_state": {"method": "r²SCAN", "program": "dft", "energy_above_hull_meV_per_atom": 87}, "notes_on_the_results": {"notes": ["By their coarse meshes of k-points, the list's energies can be several meV off.", "The magnetic order is undecided, since the lowest states are too close to rank with confidence. One of them has a net moment of 0.4 μB per formula unit, and the values are for another. Spins are parallel out to 2.52 Å, and opposed in half of the Ni2–Ni2 pairs at 2.56 Å and in none of the Ni2–Ni3 pairs at 3.57 Å. The spins form (001) layers 1.1 to 5.6 Å apart, two up and two down. DFT often gives a metal weak moments that the real one lacks, so this one's may not be real.", "This is the lowest state found from 39 collinear starts. The list's distances and energies, per magnetic atom, are from rougher runs with fewer k-points, on the structure relaxed from parallel spins. With the two compared states relaxed and with the full k-points, this state lies 0.5 meV per magnetic atom below parallel spins. The order that is lowest in the list has no final run to set against this one, so the pattern of the opposed spins is in doubt. The list leaves out further states, from +0.6 up. The atoms that count as magnetic here are 2/3 of the Ni."]}}